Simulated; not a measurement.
{"formula": "C10H19N2O4P", "space_group": "P2_1", "property": "refractive index and optical absorption", "method": {"name": "r²SCAN+rVV10 by independent particles, moved to HSE06's gap, without excitons, local fields, phonons or spin–orbit coupling", "program": "dft", "known_error": "In our tests on three crystals of molecules or rare-gas atoms the refractive index was 6 to 9% too high, partly because their relaxed cells are denser than the measured ones."}, "notes": ["The onsets rest on HSE06's gap, which is too narrow in such crystals, and leave out excitons, which lower a real edge and so take back much of that error, or reverse it. In our two tests, that gap lay 0.3 and 0.4 eV above the measured edge of absorption.", "The remaining notes are on the crystal's structure and ground state.", "In a crystal of molecules, the gap in r²SCAN+rVV10 was typically 35 to 45% narrower than by G₀W₀ in our tests."], "structure": {"cell": {"a": 10.233, "b": 5.968, "c": 10.627, "beta": 103.05}, "sites": [["C", "2a", 0.0003, 0, 0.3547], ["C", "2a", 0.044, 0.2244, 0.31], ["C", "2a", 0.0526, 0.2119, 0.1673], ["C", "2a", 0.0942, 0.4357, 0.1227], ["C", "2a", 0.1766, 0.2994, 0.3957], ["C", "2a", 0.324, 0.7939, 0.6506], ["C", "2a", 0.3915, 0.5702, 0.6931], ["C", "2a", 0.4636, 0.8615, 0.1218], ["C", "2a", 0.4733, 0.5848, 0.8335], ["C", "2a", 0.4772, 0.4921, 0.6017], ["H", "2a", 0.0124, 0.5138, 0.5463], ["H", "2a", 0.033, 0.8504, 0.6866], ["H", "2a", 0.0474, 0.6726, 0.8918], ["H", "2a", 0.0941, 0.4426, 0.707], ["H", "2a", 0.0756, 0.8708, 0.3528], ["H", "2a", 0.1299, 0.8891, 0.1408], ["H", "2a", 0.1723, 0.298, 0.4973], ["H", "2a", 0.2037, 0.4687, 0.3715], ["H", "2a", 0.2366, 0.1514, 0.9359], ["H", "2a", 0.2563, 0.1853, 0.3843], ["H", "2a", 0.2561, 0.7787, 0.5555], ["H", "2a", 0.2666, 0.8542, 0.7189], ["H", "2a", 0.3144, 0.4437, 0.6951], ["H", "2a", 0.3984, 0.9223, 0.6439], ["H", "2a", 0.4042, 0.6257, 0.8957], ["H", "2a", 0.4367, 0.4071, 0.1439], ["H", "2a", 0.4172, 0.4792, 0.5032], ["H", "2a", 0.4427, 0.1121, 0.3987], ["H", "2a", 0.4776, 0.8281, 0.3711], ["P", "2a", 0.267, 0.1491, 0.0705], ["O", "2a", 0.0385, 0.6125, 0.1337], ["O", "2a", 0.2003, 0.4202, 0.0722], ["O", "2a", 0.3339, 0.8781, 0.0708], ["O", "2a", 0.4761, 0.1843, 0.8676], ["N", "2a", 0.1522, 0.0556, 0.143], ["N", "2a", 0.4153, 0.2406, 0.1466]], "relaxed_in": "r²SCAN+rVV10", "starting_structure": "a measured one from the Crystallography Open Database"}, "values": {"refractive_index_at_long_wavelengths": 1.57, "electronic_permittivity": 2.48, "refractive_index_at_589_nm": 1.59, "refractive_index_at_589_nm_by_polarisation": {"perpendicular to the ab plane": 1.54, "along b": 1.6, "along a": 1.62}, "birefringence_at_long_wavelengths": 0.071, "birefringence_at_589_nm": 0.074, "abbe_number": 64, "onset_of_direct_absorption_at_1_per_μm_eV": 6.42, "onset_above_band_gap_eV": 0.03, "onset_of_direct_absorption_at_10_per_μm_eV": 6.77, "direct_absorption_at_589_nm_per_μm": 0, "efficiency_of_an_ideal_solar_cell_0.5_μm_thick_by_direct_absorption_percent": 0.0}, "ground_state": {"method": "r²SCAN+rVV10", "program": "dft", "energy_above_hull_meV_per_atom": 173, "magnetic_order": "none"}, "notes_on_the_results": {"notes": ["Every transition is moved up by 1.20 eV, which makes the least direct gap 6.42 eV, as in HSE06. The band gap in HSE06 is 6.39 eV, and without phonons nothing is absorbed between the two.", "The transition across r²SCAN+rVV10's least direct gap, at Γ, is weak: its Kane energy 2|p|²/m is 0.10 eV, as a mean over polarisations. That is summed over the 2 transitions within about 0.03 eV of the lowest. The first transition at that point whose mean Kane energy is 1 eV or more lies 1.50 eV higher.", "Some polarisation reaches 1 per μm at 6.42 eV, and at 6.72 eV all of them do, a spread of 0.30 eV. The first polarisation lies at 5° from a and the last at 25° from c, 84° apart.", "Up to 13 eV, the mean ε₂, smoothed by 0.1 eV, has peaks of 0.26 at 6.8 eV, 1.7 at 7.9 eV, 1.5 at 8.7 eV and 2.2 at 10.7 eV.", "The remaining notes are on the crystal's structure and ground state.", "Its volume ends 8% smaller than in the measured structure from which it began. The calculation leaves out thermal and zero-point expansion."]}, "run_times": {"this_property": ["HSE06 single point with band energies (72 atoms, 12 k-points, bands at 7 k-points): 53 s on 16 vCPUs (AMD EPYC).", "r²SCAN+rVV10 single point with independent-particle optics (72 atoms, 32 k-points, 16-point k-mesh for the optics, 260 bands, k·p interpolation between the k-points): 38 s on 16 vCPUs (AMD EPYC).", "r²SCAN+rVV10 single point with independent-particle optics (72 atoms, 32 k-points, 1 k-point for the optics, 112 empty bands): 27 s on 16 vCPUs (AMD EPYC).", "Together these used 31 vCPU-minutes."]}}